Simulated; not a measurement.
{"formula": "Ba2CaIn2O6", "space_group": "I4/mmm", "property": "phonon spectrum", "method": {"name": "harmonic phonons by finite displacements in r²SCAN", "program": "Our DFT code for the forces and phonopy 4.13 for the interpolation, with our own scripts for the force constants and sums", "known_error": "In our tests of r²SCAN, 11 of 136 crystals with a measured structure had an imaginary mode, and in 7 crystals whose lowest mode was at 20i to 73i cm⁻¹, VASP's lay within 9 cm⁻¹ of it."}, "notes": ["The force constants are from frozen waves at 4 distinct wavevectors, on a superlattice that is at least 8 Å across.", "The LO–TO splitting is from Born charges and ε∞ found by perturbation theory in our DFT code with r²SCAN.", "The optical frequencies at Γ are without the shift of the longitudinal modes.", "The zone's boundary is listed only where a wave doubles the cell.", "The dispersion's lines are in the reciprocal axes of the conventional cell, and run from Γ up to the wave that doubles the primitive cell. A point with * is interpolated, which is least sure for the lowest branches, and can make a real mode imaginary. At ζ = 0 the longitudinal modes have their shift for that direction. On a superlattice under 10 Å across, a low mode with * can be off by half or more, as one was in our test of HfVGe.", "A negative frequency is an imaginary one.", "Wavevectors q are in the reciprocal axes of the conventional cell.", "The remaining notes are on the crystal's structure and ground state.", "The gap of an oxide of Zn, Cd, In or tetravalent Sn in r²SCAN is often half the real one."], "caution": "Some of these results are doubtful; see the notes after them.", "structure": {"cell": {"a": 4.124, "c": 20.668}, "sites": [["Ba", "4e", 0, 0, 0.1803], ["Ca", "2a", 0, 0, 0], ["In", "4e", 0, 0, 0.4074], ["O", "4e", 0, 0, 0.3054], ["O", "8g", 0, 0.5, 0.0725]], "relaxed_in": "r²SCAN", "starting_structure": "a calculated one from the Open Quantum Materials Database"}, "values": {"has_imaginary_modes": true, "most_imaginary_frequency_cm-1": -104, "most_imaginary_at": "q = (1/2, 1/2, 0)", "highest_frequency_cm-1": 699, "optical_frequencies_at_gamma_cm-1": [55, 55, 91, 91, 92, 101, 101, 112, 131, 139, 156, 156, 173, 173, 183, 183, 222, 228, 228, 230, 230, 251, 267, 385, 532, 541, 595, 595, 603, 603], "highest_longitudinal_frequency_at_gamma_cm-1": 669, "frequencies_at_zone_boundary_cm-1": {"q = (1/2, 1/2, 0)": [-104, -45, 43, 84, 85, 93, 93, 93, 99, 105, 127, 146, 159, 161, 164, 176, 178, 226, 247, 251, 253, 257, 265, 329, 329, 356, 387, 397, 402, 488, 489, 688, 696], "q = (1/2, 0, 1/2)": [29, 74, 75, 81, 84, 88, 102, 120, 124, 130, 156, 158, 176, 180, 190, 204, 204, 212, 224, 246, 246, 250, 275, 304, 330, 338, 375, 495, 496, 596, 605, 634, 655], "q = (0, 0, 1)": [29, 29, 42, 42, 74, 90, 90, 93, 93, 101, 101, 137, 160, 160, 164, 168, 168, 184, 184, 225, 228, 228, 231, 231, 252, 386, 400, 532, 595, 595, 595, 603, 603]}, "dispersion_cm-1": {"(ζ, 0, 0)": {"ζ = 0": [0, 0, 0, 55, 55, 91, 92, 101, 101, 102, 112, 131, 139, 156, 169, 173, 183, 183, 193, 222, 228, 230, 230, 251, 267, 358, 385, 532, 541, 595, 595, 603, 669], "ζ = 1/2*": [28, 75, 75, 84, 88, 89, 91, 124, 127, 130, 151, 158, 175, 183, 191, 204, 204, 210, 224, 246, 246, 250, 276, 304, 331, 338, 375, 495, 496, 596, 605, 634, 655], "ζ = 3/4*": [-13, 58, 70, 73, 79, 85, 96, 105, 113, 131, 137, 150, 166, 171, 181, 187, 191, 196, 200, 217, 236, 240, 260, 277, 297, 362, 373, 510, 511, 595, 604, 621, 665], "ζ = 1": [29, 29, 42, 42, 74, 90, 90, 93, 93, 101, 101, 137, 160, 160, 164, 168, 168, 184, 184, 225, 228, 228, 231, 231, 252, 386, 400, 532, 595, 595, 595, 603, 603]}, "(ζ, ζ, 0)": {"ζ = 0": [0, 0, 0, 55, 55, 91, 92, 101, 101, 102, 112, 131, 139, 156, 169, 173, 183, 183, 193, 222, 228, 230, 230, 251, 267, 358, 385, 532, 541, 595, 595, 603, 669], "ζ = 1/4*": [59, 65, 67, 79, 80, 85, 98, 105, 118, 143, 144, 153, 153, 167, 169, 179, 183, 205, 217, 231, 238, 249, 251, 295, 328, 345, 385, 501, 502, 523, 530, 668, 697], "ζ = 1/2": [-104, -45, 43, 84, 85, 93, 93, 93, 99, 105, 127, 146, 159, 161, 164, 176, 178, 226, 247, 251, 253, 257, 265, 329, 329, 356, 387, 397, 402, 488, 489, 688, 696]}, "(0, 0, ζ)": {"ζ = 0": [0, 0, 0, 55, 55, 91, 91, 92, 101, 101, 131, 139, 154, 156, 156, 173, 173, 183, 183, 222, 228, 228, 230, 230, 251, 385, 401, 532, 595, 595, 595, 603, 603], "ζ = 1/2*": [17, 17, 42, 50, 50, 91, 92, 92, 101, 101, 115, 138, 158, 158, 160, 171, 171, 184, 184, 224, 228, 228, 231, 231, 251, 386, 401, 532, 595, 595, 595, 603, 603], "ζ = 1": [29, 29, 42, 42, 74, 90, 90, 93, 93, 101, 101, 137, 160, 160, 164, 168, 168, 184, 184, 225, 228, 228, 231, 231, 252, 386, 400, 532, 595, 595, 595, 603, 603]}}, "density_of_states": {"bin_width_cm-1": 40, "percent_of_modes": [2, 9, 16, 11, 15, 10, 8, 3, 4, 4, 0, 1, 6, 2, 2, 1, 3, 2], "percent_imaginary": 0.7}, "mean_frequency_cm-1": null, "zero_point_energy_meV_per_atom": null, "vibrational_entropy_J_per_K_mol_atoms": null, "isochoric_heat_capacity_J_per_K_mol_atoms": null}, "ground_state": {"method": "r²SCAN", "program": "our DFT code", "energy_above_hull_meV_per_atom": 35, "magnetic_order": "none"}, "notes_on_the_results": {"notes": ["There are imaginary modes at 1 of the 4 wavevectors that were calculated. The lowest calculated mode is 104i cm⁻¹ at q = (1/2, 1/2, 0). It has 100% of its kinetic energy on O, and moves the atoms mostly perpendicular to c. O moves furthest. So the crystal would distort at 0 K, unless zero-point motion prevents it. Heat can make such a structure stable, which harmonic phonons can't show.", "The sums over the modes don't count as values, since they need every mode to be real. With every imaginary mode, which is 0.7% of all, taken as a real one of the same size, the sums over the zone give a mean frequency of 248 cm⁻¹, a zero-point energy of 46.2 meV per atom, and at 298 K an entropy of 28.8 and a heat capacity of 21.5 J/(K·mol of atoms)."]}, "run_times": {"this_property": ["Our DFT code, r²SCAN single point (11 atoms, 200 k-points): 13 s on 4 vCPUs (AMD EPYC).", "Our DFT code, r²SCAN single point, 33 runs: from 7 s (11 atoms, 200 k-points) to 24 s (22 atoms, 100 k-points) on 16 vCPUs (AMD EPYC), summing to 8.8 min.", "Our DFT code, r²SCAN DFPT permittivity and Born charges with their ground state (11 atoms, 100 k-points, further k-points of its own for the field's response): 13 s on 16 vCPUs (AMD EPYC).", "phonopy, phonon spectrum and thermal properties from given force constants (11 atoms): 3 s on 4 vCPUs (AMD EPYC).", "phonopy, phonon density of states from given force constants (11 atoms): 2 s on 4 vCPUs (AMD EPYC).", "phonopy, phonon dispersion from given force constants (11 atoms): 1 s on 4 vCPUs (AMD EPYC).", "Together these used 2.4 vCPU-hours."]}}